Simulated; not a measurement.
{"property": "core-level binding energies and their shifts (XPS)", "surface": "bare θ-TaN(0001), ending in Ta", "species": "iPrOH (isopropanol), after a reaction on the surface. It is split into C3H7O (bonded to the surface's Ta) and H (bonded to the surface's Ta). Within the adsorbate 1 O–H bond opened.", "structure_from": "r²SCAN+rVV10 in our DFT code relaxed it, after a search with a learned potential. That search was for the whole adsorbate and met this product on the way, so other products may lie lower, and the barrier to it wasn't calculated. In that functional it lies at -4.67 eV from the clean slab and the free adsorbate.", "series": ["Core levels of the products of the adsorption of water and the alcohols, ROH, on bare θ-TaN(0001), ending in Ta, changing the group R"], "slab": "The slab was cut from the bulk crystal, with 7 atomic layers, and Ta outermost on both sides. The lowest 3 are held at the bulk's places. Here its cell has 48 Ta, 36 N, 3 C, O and 8 H in all, on 0.89 nm², which makes 1.12 of the added species per nm². θ-TaN has the structure of WC, and isn't the usual hexagonal phase, ε. Barrier films are mostly cubic or amorphous. The clean face is metastable, as a rearranged form of a slab of 84 atoms lies about 2.9 eV lower in r²SCAN+rVV10.", "definition": "A binding energy is the energy that takes one electron out of that atom's core shell, with the other electrons relaxed and the nuclei held, as in the main line of an X-ray photoelectron spectrum (XPS). It counts from the Fermi level. For a shift from a gas, the clean face's work function is added. A shift is this line less the other, so that a positive one is a higher binding energy. Its initial-state part is the change in the depth of the shell's Kohn–Sham level without a hole, and its final-state part is the rest, which is negative where the hole is better screened. Satellites, multiplets and vibrations are left out.", "method": "Plane-wave PAW DFT in VASP 6.6.1, in r²SCAN, RPBE and PBEsol, all on that one structure, with a cutoff of 450 eV, real-space projectors, Gaussian smearing of 0.15 eV, a shifted 3×3 mesh, and the Coulomb kernel cut off across the vacuum. The PAW files are Ta_pv, N_GW, C, O and H. Each energy is the difference of two self-consistent total energies, with and without the hole (ΔSCF). The hole is spherical and has no spin, and the rest of the core is frozen. The runs have no spin. The electron goes to the Fermi level. Our own classical correction, for a charge and its mirror image with the calculated dipole, takes out the repulsion of the hole's periodic images. Charges are Bader's, from critic2, and count the hole's own. They're only a rough guide to a shift, since a hole makes its atom's basin swell, and the border between two atoms of one element moves easily. So a species' gain of Bader electrons overstates what the hole draws from the slab, most of all where its atom is bonded to the surface. A bond here is a distance within about 0.4 Å of the sum of two covalent radii.", "scale": "The calculation gives only differences, so each functional is made to match one measured line of each element, which no shift depends on: O 1s at 539.9 eV in H2O gas (as given by Ozaki et al., 2016); C 1s at 290.84 eV in CH4 gas (as given by Wang and Chong, 2025); Ta 4f7/2 at 21.6 eV from the Fermi level in tantalum (as given by the X-Ray Data Booklet); N 1s at 405.52 eV in NH3 gas (as given by Jana and Herbert, 2023).", "known_errors": "Our lab check was on faces of metals, clean and with atoms or small molecules. r²SCAN missed 19 measured shifts of the substrate's own top atoms by 0.07 eV on average, or 20% of their mean size (RPBE by 0.06 eV and PBEsol by 0.06 eV), and by 0.1 at most, and had the right sign in 15 of the 15 of 0.2 eV or more. It missed 34 binding energies by 0.20 eV on average, or 0.05% (RPBE by 0.26 eV and PBEsol by 0.27 eV), and by 0.7 at most. In a change of those from one species or surface to another it missed by 0.29 eV, or 23% of the changes' mean size. That met our own marks. It had no case like this one, with such a species on this sort of substrate, so these values' errors may be larger. The scale of Ta is set in a metallic crystal, and carries over to other materials less well. On such scales r²SCAN's binding energies of gases were off from measurements by -0.1 to +0.1 eV for Sn, -1.2 to -0.3 eV for Ti, -1.1 to -0.3 eV for Cr, +0.3 to +0.4 eV for Fe and +0.2 to +0.9 eV for Co (at most 0.3%), and no other element was tested. A distance between such a line and another element's has that error too, and shifts between like compounds should be surer. On the molecules by which we chose the PAW files, r²SCAN's shifts differed on average from those of all-electron PySCF, whose whole core relaxes, by 0.03 eV for O (2%; 8 molecules; 0.05 eV in the final-state part alone), 0.05 eV for C (1%; 10 molecules; 0.03 eV in the final-state part alone), 0.19 eV for Ta (6%; 3 molecules; 0.07 eV in the final-state part alone) and 0.04 eV for N (1%; 8 molecules; 0.02 eV in the final-state part alone). In tests on Al, Cu or Ru, a line moved by 0.02 eV on average and 0.07 at most with the holes twice as far apart, at the same coverage (6 holes, in PBEsol); by 0.01 eV on average and 0.02 at most with a finer k-mesh (6 holes, in PBEsol); by 0.04 eV on average and 0.14 at most with a cutoff of 600 eV and exact projectors (6 holes, in r²SCAN). At the top of a tall species the holes' distance moved one by 0.11 eV. No thicker slab of a metal was tested. No shift of a surface species from a free molecule was checked against measurements, and such a one also has the error of the face's vacuum level. The lines are for this coverage, and include the field of the species in the other cells. In three PBEsol tests outside metals, a quarter of the coverage moved a line by 0.14 to 0.37 eV, or 14 to 27% of the species' change to the vacuum level. A line also depends on its structure: bonds 0.02 Å shorter moved one molecule's Hf 4f by 0.22 eV.", "substrate": {"about": "Its own lines are of a hole in a supercell of 128 atoms of the bulk crystal, at the slab's calculated lattice. The scales' crystals have lattices of their own, so even a pure metal's line can differ a little from the one that sets its scale.", "binding_energy_eV": {"Ta 4f7/2": {"r²SCAN": 23.52, "RPBE": 23.37, "PBEsol": 23.3}, "N 1s": {"r²SCAN": 397.9, "RPBE": 398.02, "PBEsol": 398.23}}, "clean_face's_work_function_eV": {"r²SCAN": 5.14, "RPBE": 4.93, "PBEsol": 5.16}, "work_function_with_the_species_in_r²SCAN_eV": 4.03}, "lines": [{"line": "O 1s", "atom": "O1", "which_is": "O in C3H7O, bonded to C, and to 3 Ta of the surface", "atoms_like_it_with_itself": 1, "bond_lengths_ang": {"C": [1.5], "surface Ta": [2.17, 2.17, 2.19]}, "height_over_the_clean_face's_outermost_heavy_atom_ang": 1.3, "binding_energy_eV": {"r²SCAN": 532.45, "RPBE": 532.52, "PBEsol": 532.72}, "shifts": [{"from": "free iPrOH's O bonded to H and C", "eV": {"r²SCAN": -0.9, "RPBE": -1.01, "PBEsol": -0.69}, "initial-state_part_in_r²SCAN_eV": 3.14, "final-state_part_in_r²SCAN_eV": -4.04}], "in_r²SCAN": {"bader_charge_without_and_with_the_hole_e": [-1.23, -0.77], "species'_gain_of_bader_electrons_with_the_hole": 0.43, "correction_for_the_hole's_images_already_included_eV": -0.01}}, {"line": "C 1s", "atom": "C2", "which_is": "C in C3H7O, bonded to H, O and 2 C", "atoms_like_it_with_itself": 1, "bond_lengths_ang": {"H": [1.09], "O": [1.5], "C": [1.51, 1.51]}, "height_over_the_clean_face's_outermost_heavy_atom_ang": 2.8, "binding_energy_eV": {"r²SCAN": 286.56, "RPBE": 286.51, "PBEsol": 286.55}, "shifts": [{"from": "free iPrOH's C bonded to H, O and 2 C", "eV": {"r²SCAN": -0.55, "RPBE": -0.72, "PBEsol": -0.6}, "initial-state_part_in_r²SCAN_eV": 2.01, "final-state_part_in_r²SCAN_eV": -2.56}], "in_r²SCAN": {"bader_charge_without_and_with_the_hole_e": [0.37, -0.68], "species'_gain_of_bader_electrons_with_the_hole": 0.47, "correction_for_the_hole's_images_already_included_eV": -0.05}}, {"line": "C 1s", "atom": "C3", "which_is": "C in C3H7O, bonded to 3 H and C", "atoms_like_it_with_itself": 2, "bond_lengths_ang": {"H": [1.09, 1.09, 1.09], "C": [1.51]}, "height_over_the_clean_face's_outermost_heavy_atom_ang": 3.4, "binding_energy_eV": {"r²SCAN": 284.8, "RPBE": 284.86, "PBEsol": 284.79}, "shifts": [{"from": "free iPrOH's C bonded to 3 H and C (the mean of 2 such atoms, at 290.64 eV in r²SCAN, which lie from 290.56 to 290.73)", "eV": {"r²SCAN": -0.71, "RPBE": -0.83, "PBEsol": -0.73}, "initial-state_part_in_r²SCAN_eV": 1.48, "final-state_part_in_r²SCAN_eV": -2.19}], "in_r²SCAN": {"bader_charge_without_and_with_the_hole_e": [-0.05, -1.17], "species'_gain_of_bader_electrons_with_the_hole": 0.35, "correction_for_the_hole's_images_already_included_eV": -0.11}}, {"line": "Ta 4f7/2", "atom": "Ta4", "which_is": "surface Ta bonded to 3 N, and to O of the species", "atoms_like_it_with_itself": 3, "bond_lengths_ang": {"N": [2.22, 2.23, 2.25], "species O": [2.17]}, "height_over_the_clean_face's_outermost_heavy_atom_ang": 0.0, "binding_energy_eV": {"r²SCAN": 22.89, "RPBE": 22.85, "PBEsol": 22.85}, "shifts": [{"from": "the substrate's own line", "eV": {"r²SCAN": -0.63, "RPBE": -0.52, "PBEsol": -0.46}, "initial-state_part_in_r²SCAN_eV": -0.18, "final-state_part_in_r²SCAN_eV": -0.45}], "in_r²SCAN": {"bader_charge_without_and_with_the_hole_e": [1.02, 0.4], "correction_for_the_hole's_images_already_included_eV": 0.0}}, {"line": "Ta 4f7/2", "atom": "Ta5", "which_is": "surface Ta bonded to H and 3 N", "atoms_like_it_with_itself": 3, "bond_lengths_ang": {"H": [1.99], "N": [2.22, 2.24, 2.25]}, "height_over_the_clean_face's_outermost_heavy_atom_ang": 0.0, "binding_energy_eV": {"r²SCAN": 22.67, "RPBE": 22.65, "PBEsol": 22.65}, "shifts": [{"from": "the substrate's own line", "eV": {"r²SCAN": -0.85, "RPBE": -0.72, "PBEsol": -0.66}, "initial-state_part_in_r²SCAN_eV": -0.42, "final-state_part_in_r²SCAN_eV": -0.43}], "in_r²SCAN": {"bader_charge_without_and_with_the_hole_e": [0.98, 0.32], "correction_for_the_hole's_images_already_included_eV": 0.0}}], "agreement_of_the_functionals": {"shifts_whose_sign_they_agree_on": 5, "shifts_whose_sign_they_disagree_on": 0, "their_mean_span": "0.20 eV, or 27% of the shifts' mean size"}, "clean_face's_top_atoms'_binding_energies_in_r²SCAN_eV": ["Ta bonded to 3 N, 0.0 Å deep: 22.60", "Ta bonded to 6 N, 2.9 Å deep: 23.29"], "structure": {"about": "In Å, with z along the outward normal. The atoms with lines are numbered, and the rest of the species and the slab's nearest atoms follow.", "cell_ang": [[10.15, 0.0, 0.0], [-5.075, 8.79, 0.0], [0.0, 0.0, 24.0]], "atoms": ["O1 0.00 0.00 0.00", "C2 0.09 -0.10 1.50", "C3 0.63 1.20 2.04", "Ta4 1.71 -0.01 -1.34", "Ta5 -3.40 2.90 -1.34", "C -1.27 -0.46 2.04", "H -2.00 0.32 1.82", "H -1.63 -1.41 1.62", "H -1.19 -0.58 3.12", "H 0.80 -0.92 1.65", "H 1.60 1.43 1.61", "H -0.06 2.02 1.83", "H 0.74 1.10 3.12", "H -4.26 1.45 -0.27", "Ta -0.87 1.48 -1.33", "Ta -0.88 -1.50 -1.33", "N 2.52 1.45 -2.80", "N -2.55 1.46 -2.80", "N 2.53 -1.48 -2.80", "N -5.09 2.91 -2.80", "N -0.01 -0.02 -2.77", "N -2.56 4.38 -2.80", "Ta 1.68 -0.02 -4.21", "Ta -3.40 2.92 -4.21", "Ta 4.20 1.45 -1.34", "Ta 4.19 -1.50 -1.34", "Ta -3.39 5.81 -1.34", "Ta -3.43 -0.02 -1.34", "Ta -0.86 4.36 -1.34", "Ta 1.70 2.95 -1.34", "Ta -5.94 4.40 -1.34"]}, "run_times": ["the ground state of a slab in VASP, in PBEsol and then RPBE and then r²SCAN (96 atoms): 1,928 s on 16 vCPUs (Intel Xeon).", "a core hole of a slab in VASP, in PBEsol and then RPBE and then r²SCAN, 5 runs (96 atoms): 1,380 to 2,455 s each on 16 vCPUs (AMD EPYC, Intel Xeon)."]}